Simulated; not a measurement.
{"formula": "LaAs5", "space_group": "P2_1/m", "property": "refractive index and optical absorption", "method": {"name": "r²SCAN by independent particles, moved to HSE06's gap, without excitons, local fields, phonons or spin–orbit coupling", "program": "dft", "known_error": "In our tests on 54 crystals with direct gaps over 1.2 eV, it missed the refractive index measured below the gap by 3% on average, while Abbe numbers were about a quarter too high, and absorption near the edge was often only half the measured."}, "caution": "Some of these results are doubtful; see the notes after them.", "structure": {"cell": {"a": 5.926, "b": 10.431, "c": 10.048, "beta": 105.26}, "sites": [["La", "2e", 0.0907, 0.25, 0.4465], ["La", "2e", 0.1451, 0.25, 0.988], ["As", "2e", 0.5521, 0.25, 0.3516], ["As", "2e", 0.6012, 0.25, 0.8754], ["As", "4f", 0.0693, 0.536, 0.846], ["As", "4f", 0.1383, 0.5447, 0.3824], ["As", "4f", 0.4563, 0.5824, 0.8201], ["As", "4f", 0.4942, 0.5999, 0.3199]], "relaxed_in": "r²SCAN", "starting_structure": "a guess, made by putting other elements into another crystal's structure, and relaxing or resizing it with learned potentials"}, "values": {"refractive_index_at_long_wavelengths": 4.01, "electronic_permittivity": 16.1, "refractive_index_at_589_nm": 4.06, "refractive_index_at_589_nm_by_polarisation": {"at 47° from c": 3.58, "along b": 4.05, "at 32° from a": 4.55}, "birefringence_at_long_wavelengths": 0.231, "birefringence_at_589_nm": 0.966, "abbe_number": null, "onset_of_direct_absorption_at_1_per_μm_eV": 0.86, "onset_above_band_gap_eV": 0.42, "onset_of_direct_absorption_at_10_per_μm_eV": 1.34, "direct_absorption_at_589_nm_per_μm": 26, "efficiency_of_an_ideal_solar_cell_0.5_μm_thick_by_direct_absorption_percent": 9.5}, "ground_state": {"method": "r²SCAN", "program": "dft", "energy_above_hull_meV_per_atom": 27, "magnetic_order": "none"}, "notes_on_the_results": {"notes": ["Every transition is moved up by 0.23 eV, which makes the least direct gap 0.44 eV, as in HSE06. That is also its band gap.", "The transition across r²SCAN's least direct gap, at Γ, is forbidden or nearly so: its Kane energy 2|p|²/m is under 0.01 eV. The first transition at that point whose mean Kane energy is 1 eV or more lies 1.22 eV higher.", "Direct absorption that is under 1 per μm, but can still matter in a thick piece, begins at the least direct gap of 0.44 eV.", "Some polarisation reaches 1 per μm at 0.73 eV, and at 0.91 eV all of them do, a spread of 0.19 eV. The first polarisation lies along b and the last along c, 90° apart.", "Up to 7 eV, the mean ε₂, smoothed by 0.1 eV, has a peak of 18 at 3.6 eV.", "Light of 589 nm lies above the direct gap, so the index there is the real part of a complex one, which we haven't tested and which can change fast with the wavelength. The mean index doesn't rise from 656 nm to 486, where it is 4.44 and 4.16, so it has no Abbe number.", "Sunlight (AM1.5G) offers 66.8 mA/cm² above the band gap of 0.44 eV, of which a film 500 nm thick on a mirror, with no reflection at its front, absorbs 55.8. With only the radiative loss of a perfect absorber with that gap, a film's efficiency would be 9.5%. That is as uncertain as the absorption near the edge.", "The shift exceeds the gap that it corrects, so the strength of the absorption near the edge is uncertain. r²SCAN misplaces the f levels of La, so the transitions from or to them are unreliable.", "The onsets share the error of HSE06's gap. In our tests on 27 semiconductors to which it gave under 1 eV, HSE06 missed the measured gap by 0.2 eV on average.", "The remaining notes are on the crystal's structure and ground state.", "The crystal's distortion is lost on k-points that miss the zone's boundary, so those of its relaxation were chosen to include that boundary. In our tests on four trihalides with paired chains, that left the semilocal gap about 0.1 eV too wide.", "In r²SCAN, a gap as narrow as this crystal's is often half the real one, or less."]}, "run_times": {"this_property": ["HSE06 single point with band energies, 2 runs (24 atoms, 24 k-points): 99 s (bands at 5 k-points) and 2.0 min (bands at 4 k-points) on 32 vCPUs (Intel Xeon).", "r²SCAN single point with independent-particle optics (24 atoms, 60 k-points, 30-point k-mesh for the optics, 329 bands, k·p interpolation between the k-points): 2.1 min on 16 vCPUs (Intel Xeon).", "r²SCAN single point with independent-particle optics (24 atoms, 60 k-points, 1 k-point for the optics, 78 empty bands): 34 s on 16 vCPUs (Intel Xeon).", "Together these used 2.7 vCPU-hours."]}}